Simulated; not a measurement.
{"formula": "Ag2AlBSe4", "space_group": "I-4", "property": "point defect", "of": {"defect": "Mn on Al's site"}, "method": {"name": "r²SCAN supercell at one k-point, searched from several starting structures in PBEsol, corrected for its size, and set against HSE06's band edges", "program": "VASP 6.6.1, with our DFT code for the band edges and the permittivity, and pydefect 0.10.1 for the correction", "known_error": "Twenty-nine levels of Ti to Cu, nearly all in tetrahedral semiconductors, were 0.2 eV from measured ones on average, but both in gaps of over 3.5 eV were 0.8 too high; formation energies were 0.5 eV off for Schottky and Frenkel pairs, nearly all in halides, and a like calculation of neutral oxygen vacancies was 0.8 eV off."}, "notes": ["Charges from +4 to −4 were calculated, in a supercell of 48 atoms whose images lie 10.6 Å apart. There, at one mean-value k-point, away from Γ, VASP relaxed 53 defect structures with PBEsol, and then, with r²SCAN, the best at each charge that the defect held. A relaxation stops, often at its first step in the second functional, once it is predicted to gain under 4 meV more in the first or 8 meV in the second, and that gain is counted. One that runs out of steps may have up to 50 meV left. The size correction (after Kumagai and Oba) uses a static permittivity of 8.7 to 9.8 by axis.", "Only the nearest neighbours are listed, so longer bonds may be left out.", "The remaining notes are on the crystal's structure and ground state.", "r²SCAN puts Cu's and Ag's filled d levels too high, so such a compound's gap is typically 0.6 to 1.1 eV too narrow, and can close."], "caution": "Some of these results are doubtful; see the notes after them.", "values": {"stable_charges": null, "transition_levels": null, "formation_energy_with_fermi_level_at_valence_band_top_eV": null, "formation_energy_with_fermi_level_in_mid_gap_eV": null}, "structure": {"cell": {"a": 5.87, "c": 10.145}, "sites": [["Ag", "2a", 0, 0, 0], ["Ag", "2c", 0, 0.5, 0.25], ["Al", "2b", 0, 0, 0.5], ["B", "2d", 0, 0.5, 0.75], ["Se", "8g", 0.191, 0.2773, 0.635]], "relaxed_in": "r²SCAN", "starting_structure": "a calculated one from the Alexandria database"}, "ground_state": {"method": "r²SCAN", "program": "our DFT code", "energy_above_hull_meV_per_atom": 37, "magnetic_order": "none"}, "notes_on_the_results": {"notes": ["The band edges are HSE06's, by our DFT code, 2.4 eV apart. Aligned by the mean electrostatic potential, HSE06's valence-band top lies 0.41 eV below r²SCAN's, and its conduction-band bottom 0.17 eV above r²SCAN's, whose gap is 1.78 eV with the supercell's settings. Unless it is said below, a deep level stays put while those edges move, so its depth changes by that edge's shift.", "The defect's levels aren't settled, since at a charge of −3 and −4 the whole cell rearranged. Started from the same rearrangement, the perfect supercell gains nothing that matters in PBEsol, so the rearrangement is the defect's own, and reaches too far for this cell.", "The study goes on without counting those runs of the defect, so none of the numbers below is settled. As the Fermi level rises through the gap, the defect's charge goes from +1 to 0, then −1. (+1/0) lies 0.36 eV above the valence-band top and 2.00 eV below the conduction-band bottom. (0/−1) lies 0.37 eV above the valence-band top and 1.99 eV below the conduction-band bottom. At a charge of +1 and 0 the hole has a wide orbital made of the band's own states, so that hole's energy is counted from the valence-band top, and moves with it from r²SCAN to HSE06. But one of the defect's orbitals is on the border between those that move with their band edge and those that don't, which leaves its donor level (between 2.00 and 2.36 eV below the conduction-band bottom), its acceptor level (between 0.37 and 0.78 eV above the valence-band top) and its deepest level (between 0.37 and 0.78 eV from the nearer band edge) unsettled.", "At a charge of +1, with three unpaired electrons and 77% of the atoms' spin on one Mn, it has 4 Se at 2.46 Å, where Al had 4 Se at 2.40 Å. At a charge of 0, with four unpaired electrons and 89% of the atoms' spin on one Mn, it has 4 Se at 2.48 Å, where Al had 4 Se at 2.40 Å. At a charge of −1, with five unpaired electrons and 95% of the atoms' spin on one Mn, it has 4 Se at 2.49 Å, where Al had 4 Se at 2.40 Å.", "Formation energy, not settled: −0.27 eV with the Fermi level in mid-gap (0.18 eV at the valence-band top and −1.45 eV at the conduction-band bottom), under the conditions of growth that favour the defect most, with chemical potentials, counted from the elements at 0 K, of −1.81 eV for Mn and −2.59 eV for Al, in equilibrium with solid BSe from our own calculations, solid BSe₂ from the Materials Project, solid Ag₉AlSe₆ from the Materials Project, solid AgAlSe₂ from the Materials Project and solid MnSe₂ (structure by analogy). Where the energy is below zero, the defect would form until it had moved the Fermi level. These energies put the crystal 37 meV per atom above its competing phases of other formulas, so it is taken as level with them, which narrows the chemical potentials' range or fixes them.", "At a charge of 0 the defect can capture an electron from the conduction-band bottom, which frees 1.99 eV. Its luminescence isn't settled, since its level (0/−1) turns on whether one of its orbitals moves with a band edge, which is in doubt, so these numbers are only for information. The atoms then move, by 1.9 amu^½ Å in mass-weighted distance, and give 0.10 eV to phonons, so the emission peaks at 1.89 eV. Of that relaxation, 0.07 eV is the correction for the cell's size, mostly for the ions' polarisation beyond it. The motion and its forces are only those within the cell. They relax too little within the cell for the phonons' energy to be told from noise, but by a classical estimate the band is 0.17 eV wide at half its height at 300 K. As it came, that energy is 41 meV, for a Huang–Rhys factor of 2.5, which is only for information. The two states' parabolas cross 8.9 eV up, which is the classical barrier to capture without light. Any error in HSE06's gap passes into these energies.", "At a charge of −3 and −4 at least one starting structure didn't settle, or rearranged the whole cell, and is left out. Where Mn has a partly filled d or f shell, its levels are less sure, since r²SCAN misplaces such a shell.", "These further numbers aren't settled. States at a charge of −3 and −4 aren't counted, since the whole cell rearranged. If they are counted, then by r²SCAN's own states, at +4, +2, +1, 0, −1, −2, −3 and −4, the uncounted state at a charge of −3 misses being stable by 0.91 eV, and the uncounted state at a charge of −4 misses being stable by 2.09 eV."]}, "run_times": {"this_property": ["Our DFT code, r²SCAN single point (8 atoms, 4×4×4 k-mesh): 5 s on 4 vCPUs (AMD EPYC 9R45).", "Our DFT code, HSE06 single point with band energies (8 atoms, 4×4×4 k-mesh, bands at 1 k-point): 47 s on 16 vCPUs (AMD EPYC).", "Our DFT code, r²SCAN single point with band energies (8 atoms, 5×5×5 k-mesh, bands at 4 k-points): 10 s on 4 vCPUs (AMD EPYC).", "Our DFT code, r²SCAN DFPT Γ-point phonons, permittivity and Born charges with their ground state (8 atoms, 5×5×5 k-mesh, further k-points of its own for the field's response): 48 s on 16 vCPUs (AMD EPYC).", "pydefect, finite-size charge corrections, 57 runs: 2 to 3 s each on 4 vCPUs (AMD EPYC), summing to 2.1 min.", "Its runs, timed or not, include those on the perfect crystal, and any on an element, but not those behind its hull of competing phases."]}}